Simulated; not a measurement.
{"material": "amorphous SiO₂/largely crystalline HfO₂ with an oxide layer of 75% Be and 25% Y", "family": "dipole layers between amorphous silica and largely crystalline hafnia", "design": {"dopant": "Be", "codopant": "Y", "share": 25}, "added_cations_1e14_per_cm2": {"Be": 5.44, "Y": 1.81}, "method": "Learned potentials made this structure. NEP89 quenched the two films, and PET-MAD relaxed them, and then, with every mass set to 25 u, melted the middle of the stack at 5000 K, held it at 3200 K for 4.5 ps, cooled it to 1400 K in 9 ps and then to 100 K, and relaxed it. r²SCAN at 500 eV (PAW, Γ point, dipole correction) then relaxed it for up to 12 steps, towards 0.12 eV/Å. Atoms tagged 0 stayed where the potentials put them, and those tagged 2 moved as one body. The undoped stacks' and crystalline oxides' values were calculated beforehand in the DFT code, with the same PAW files. A threshold shift is the vacuum step of a blank, which is the same stack with a layer of HfO₂, less this stack's.", "check_against_measurements": "This method missed its check: for six elements, differences between mean shifts were 0.32 V off, where 0.25 was allowed and predicting no change gives 0.44. That supports a large change's direction, and not its size. The other quantities are unchecked. No measured shift was compared for Be. Measured with Y alone, in other stacks: −0.14 V for 0.1 nm of its oxide, and −0.22 V for 0.7 nm (Zheng et al., IEEE Transactions on Electron Devices, 2022).", "limits": "There is no silicon channel, gate metal or fixed charge, and the layer was put at the interface by hand. The potentials have no explicit long-range electrostatics. PET-MAD's energies favour large dipoles more than r²SCAN's do, so it probably exaggerates differences between layers. The slab's free faces can set its gap. The melt's height is fixed by an assumed volume for each oxide, which the added thickness mostly repeats.", "note": "This is one small glass. Its step scatters from glass to glass by 0.6 to 1.2 V, depending on the layer, so only the mean of many is a prediction. A state's shares are as the DFT code divides it among the atoms, and another division would give other shares.", "zero_of_the_shifts": "The blank only adds HfO₂ to HfO₂, which should shift nothing, yet its vacuum step lies 0.26 ± 0.05 V from that of the stack with no layer, for an unknown cause. So the zero of these shifts is unsure by about that much, and those from the blank were mostly more negative than the measured ones. This layer's mean shift is negative from the blank and positive from the stack with no layer, so the calculation doesn't show which way it moves a threshold.", "threshold_shift_of_all_cells_V": {"mean": -0.084, "standard_error": 0.073, "cells": 128, "mean_from_the_stack_with_no_layer": 0.18}, "r2SCAN": {"vacuum_step_hafnia_less_silica_eV": -1.412, "slab_gap_eV": 4.172, "highest_filled_state_shares": {"O": 0.94, "Si": 0.0, "Hf": 0.04, "Be": 0.02, "Y": 0.0}, "lowest_empty_state_shares": {"O": 0.4, "Si": 0.0, "Hf": 0.6, "Be": 0.0, "Y": 0.0}, "threshold_shift_V": 0.462, "largest_force_left_eV_per_angstrom": 0.091, "dopants": {"Be": {"effective_coordination_number": 3.25, "oxygen_bond_angstrom": 1.58, "share_of_its_oxygens_on_Si": 0.4, "share_of_its_oxygens_on_Hf": 0.67}, "Y": {"effective_coordination_number": 4.71, "oxygen_bond_angstrom": 2.261, "share_of_its_oxygens_on_Si": 0.42, "share_of_its_oxygens_on_Hf": 0.67}}, "Si_O_Si_bridges": 43, "oxygens_on_one_Si": 10, "O_O_bonds": 0}, "structure_from_the_learned_potentials": {"cell_angstrom": [10.5, 10.5, 28.0], "elements": "O O O O Si O O Si O O O Si O O Si O O Si O O O O O O O O O O Si O Si O Si O O Si O Si O O O O Si O Si O O Si O O Si Si Si O O Si O O O O O Si Si O Si Si O Si Si Si O O O O O O O O O O Hf Hf Hf Hf Hf O Hf O O Hf Hf O O O O O O O O Hf O O O Hf Hf O Hf O O Hf Hf O Hf O O Hf O O O O O O Hf O O Hf Hf Hf O O Hf Hf Hf O Hf O O O O O O O O O O O Be Be O Y O Y O O O Be Be O Be Be O", "tags": "01000010101100001000110010110110011101110110101010101000111111100011011021212121222121112212122222112212122111122221211112211211211122221111122111111111111111111", "positions_angstrom": [[1.927, 1.31, 7.811], [6.444, 5.794, 13.121], [3.949, 4.829, 6.04], [0.362, 1.265, 5.69], [1.901, 1.433, 6.178], [4.692, 8.739, 5.556], [4.326, 7.031, 14.133], [2.369, 4.428, 6.17], [0.979, 1.233, 12.911], [0.579, 6.617, 7.614], [0.782, 6.164, 12.042], [4.81, 5.91, 13.089], [9.398, 4.539, 7.391], [5.057, 4.369, 8.241], [8.849, 8.543, 6.236], [2.846, 0.21, 5.664], [0.582, 9.075, 13.367], [0.757, 1.27, 8.928], [10.086, 7.746, 5.514], [2.122, 8.178, 6.035], [9.487, 0.135, 11.893], [8.703, 5.545, 12.155], [7.41, 8.107, 5.603], [7.438, 3.297, 8.616], [5.316, 2.493, 10.082], [5.612, 6.641, 6.85], [4.72, 7.951, 9.734], [2.324, 6.852, 10.016], [5.364, 5.053, 6.81], [10.465, 3.599, 12.287], [3.056, 3.396, 13.723], [6.166, 9.104, 7.674], [8.04, 3.655, 7.139], [2.529, 3.145, 12.204], [0.248, 5.152, 9.728], [9.663, 8.893, 9.206], [9.86, 1.13, 8.123], [10.395, 0.03, 13.238], [4.644, 0.997, 12.179], [0.955, 2.096, 10.283], [2.357, 2.89, 5.616], [8.311, 9.317, 10.044], [7.305, 4.655, 12.213], [6.804, 4.389, 6.329], [1.081, 2.482, 11.882], [1.598, 4.3, 7.626], [3.151, 8.412, 11.968], [5.981, 8.136, 6.366], [7.064, 0.804, 11.231], [1.528, 5.65, 5.415], [5.501, 1.071, 10.848], [9.491, 1.085, 6.536], [6.084, 3.729, 9.419], [8.904, 10.156, 6.084], [3.611, 9.394, 7.862], [0.962, 7.053, 6.096], [4.222, 4.518, 13.692], [10.255, 7.667, 10.093], [6.636, 4.593, 10.721], [0.428, 9.998, 9.278], [7.472, 3.346, 13.102], [8.053, 10.054, 11.461], [3.635, 7.409, 10.808], [8.875, 8.168, 7.81], [4.966, 9.235, 8.753], [0.256, 5.11, 8.129], [4.319, 6.135, 11.579], [10.186, 5.136, 12.723], [3.306, 9.262, 6.262], [0.807, 6.525, 10.443], [5.12, 10.495, 9.708], [8.444, 2.309, 6.316], [2.511, 6.627, 22.523], [2.188, 7.824, 17.837], [2.507, 1.378, 22.526], [6.12, 0.616, 14.411], [6.009, 9.067, 22.581], [4.223, 0.62, 16.781], [4.256, 1.417, 20.571], [2.117, 6.517, 15.003], [9.51, 5.256, 21.051], [4.259, 2.671, 22.155], [0.76, 7.919, 22.153], [9.315, 4.2, 17.009], [7.758, 7.92, 22.153], [9.729, 7.888, 18.411], [0.77, 6.497, 18.401], [6.582, 8.709, 15.12], [7.758, 1.42, 20.571], [0.76, 2.669, 22.154], [0.969, 1.559, 18.383], [2.51, 9.068, 22.585], [0.502, 5.334, 16.752], [0.761, 4.141, 20.765], [0.755, 1.419, 20.569], [2.51, 3.819, 22.583], [9.508, 6.624, 22.523], [7.756, 6.67, 20.568], [7.713, 5.612, 16.832], [2.666, 9.656, 17.059], [6.008, 6.626, 22.523], [9.51, 3.815, 22.576], [2.528, 5.584, 18.966], [2.512, 0.006, 21.056], [6.004, 9.81, 16.754], [6.009, 1.378, 22.526], [6.009, 5.256, 21.052], [6.03, 3.023, 18.816], [9.455, 5.39, 18.888], [7.906, 6.845, 18.462], [4.244, 1.853, 18.536], [7.759, 9.393, 20.765], [6.009, 0.006, 21.056], [9.51, 9.064, 22.577], [6.01, 3.818, 22.58], [7.754, 1.634, 18.461], [4.257, 6.668, 20.566], [9.382, 8.162, 15.696], [6.041, 0.399, 18.774], [2.481, 2.723, 18.858], [7.812, 0.448, 16.75], [4.259, 4.141, 20.766], [4.259, 7.918, 22.153], [2.625, 0.204, 18.894], [1.8, 3.871, 14.666], [7.76, 2.671, 22.154], [2.297, 8.153, 13.76], [5.898, 4.32, 17.272], [4.259, 9.391, 20.767], [4.414, 5.857, 16.656], [9.334, 9.472, 17.131], [4.036, 6.834, 18.387], [9.511, 0.006, 21.054], [0.763, 9.392, 20.767], [2.51, 5.256, 21.053], [7.759, 4.142, 20.764], [7.314, 8.574, 17.759], [9.658, 2.717, 18.312], [4.404, 3.092, 16.816], [1.889, 1.902, 16.422], [9.46, 0.367, 14.496], [9.51, 1.374, 22.526], [0.758, 6.667, 20.569], [9.965, 2.988, 15.566], [7.482, 9.141, 12.733], [10.136, 5.579, 14.273], [1.003, 2.768, 15.5], [3.502, 1.975, 16.004], [3.755, 2.077, 14.41], [8.19, 7.38, 14.255], [7.478, 3.077, 16.694], [8.04, 1.954, 14.736], [4.543, 8.634, 17.587], [2.898, 9.371, 15.113], [0.7, 10.233, 17.185], [4.857, 1.187, 13.651], [3.632, 6.317, 15.369], [5.945, 5.813, 18.816], [0.995, 5.429, 15.19], [6.624, 9.716, 13.952], [9.323, 0.26, 18.935]]}, "structure_after_r2SCAN": {"cell_angstrom": [10.5, 10.5, 28.0], "elements": "O O O O Si O O Si O O O Si O O Si O O Si O O O O O O O O O O Si O Si O Si O O Si O Si O O O O Si O Si O O Si O O Si Si Si O O Si O O O O O Si Si O Si Si O Si Si Si O O O O O O O O O O Hf Hf Hf Hf Hf O Hf O O Hf Hf O O O O O O O O Hf O O O Hf Hf O Hf O O Hf Hf O Hf O O Hf O O O O O O Hf O O Hf Hf Hf O O Hf Hf Hf O Hf O O O O O O O O O O O Be Be O Y O Y O O O Be Be O Be Be O", "tags": "01000010101100001000110010110110011101110110101010101000111111100011011021212121222121112212122222112212122111122221211112211211211122221111122111111111111111111", "positions_angstrom": [[1.927, 1.31, 7.811], [6.44, 5.96, 12.929], [3.949, 4.829, 6.04], [0.362, 1.265, 5.69], [1.901, 1.433, 6.178], [4.692, 8.739, 5.556], [4.346, 7.251, 13.858], [2.369, 4.428, 6.17], [0.997, 1.398, 12.892], [0.579, 6.617, 7.614], [0.814, 6.23, 11.973], [4.814, 6.063, 12.891], [9.398, 4.539, 7.391], [5.057, 4.369, 8.241], [8.849, 8.543, 6.236], [2.846, 0.21, 5.664], [0.59, 9.23, 13.115], [0.757, 1.27, 8.928], [10.086, 7.746, 5.514], [2.122, 8.178, 6.035], [9.367, 0.451, 11.987], [8.712, 5.654, 12.006], [7.41, 8.107, 5.603], [7.438, 3.297, 8.616], [5.269, 2.546, 10.064], [5.612, 6.641, 6.85], [4.769, 7.905, 9.642], [2.29, 6.855, 9.841], [5.364, 5.053, 6.81], [10.432, 3.691, 12.203], [3.083, 3.588, 13.509], [6.166, 9.104, 7.674], [8.04, 3.655, 7.139], [2.526, 3.309, 12.01], [0.223, 5.169, 9.722], [9.68, 8.938, 9.188], [9.86, 1.13, 8.123], [10.418, 0.181, 13.204], [4.576, 0.95, 12.082], [0.919, 2.148, 10.244], [2.357, 2.89, 5.616], [8.386, 9.47, 10.032], [7.305, 4.8, 12.072], [6.804, 4.389, 6.329], [1.075, 2.606, 11.804], [1.598, 4.3, 7.626], [3.114, 8.5, 11.693], [5.981, 8.136, 6.366], [7.032, 0.934, 11.147], [1.528, 5.65, 5.415], [5.458, 1.11, 10.784], [9.491, 1.085, 6.536], [6.075, 3.747, 9.387], [8.904, 10.156, 6.084], [3.611, 9.394, 7.862], [0.962, 7.053, 6.096], [4.25, 4.7, 13.56], [10.235, 7.704, 10.078], [6.611, 4.695, 10.614], [0.466, 10.024, 9.286], [7.442, 3.509, 12.983], [8.043, 10.213, 11.421], [3.596, 7.41, 10.625], [8.875, 8.168, 7.81], [4.966, 9.235, 8.753], [0.256, 5.11, 8.129], [4.244, 6.138, 11.404], [10.168, 5.236, 12.619], [3.306, 9.262, 6.262], [0.799, 6.563, 10.371], [5.117, 10.51, 9.668], [8.444, 2.309, 6.316], [2.519, 6.969, 22.155], [2.209, 8.108, 17.411], [2.514, 1.72, 22.158], [6.08, 0.698, 14.282], [6.016, 9.409, 22.214], [4.24, 0.928, 16.476], [4.264, 1.759, 20.204], [2.124, 6.723, 14.714], [9.517, 5.598, 20.684], [4.267, 3.012, 21.788], [0.768, 8.261, 21.785], [9.344, 4.521, 16.61], [7.765, 8.262, 21.785], [9.761, 8.221, 18.06], [0.781, 6.834, 18.044], [6.538, 8.822, 14.976], [7.766, 1.762, 20.203], [0.767, 3.011, 21.786], [0.941, 1.863, 18.046], [2.517, 9.409, 22.217], [0.605, 5.529, 16.496], [0.768, 4.483, 20.397], [0.763, 1.76, 20.202], [2.517, 4.16, 22.215], [9.515, 6.966, 22.156], [7.764, 7.011, 20.201], [7.738, 5.995, 16.362], [2.67, 9.98, 16.729], [6.015, 6.968, 22.156], [9.517, 4.157, 22.209], [2.54, 5.927, 18.625], [2.519, 0.348, 20.689], [5.993, 10.125, 16.474], [6.016, 1.719, 22.158], [6.016, 5.598, 20.685], [6.034, 3.358, 18.461], [9.435, 5.714, 18.492], [7.945, 7.198, 18.089], [4.222, 2.19, 18.202], [7.766, 9.734, 20.398], [6.017, 0.348, 20.688], [9.517, 9.406, 22.209], [6.017, 4.16, 22.212], [7.77, 1.978, 18.121], [4.264, 7.009, 20.199], [9.433, 8.306, 15.453], [6.047, 0.728, 18.446], [2.453, 3.046, 18.502], [7.788, 0.796, 16.429], [4.266, 4.482, 20.398], [4.266, 8.26, 21.786], [2.636, 0.536, 18.556], [1.816, 4.072, 14.427], [7.767, 3.012, 21.786], [2.317, 8.357, 13.501], [5.898, 4.624, 16.912], [4.267, 9.732, 20.399], [4.433, 6.143, 16.339], [9.353, 9.816, 16.692], [4.054, 7.148, 18.043], [9.518, 0.347, 20.686], [0.77, 9.734, 20.399], [2.517, 5.597, 20.685], [7.766, 4.484, 20.397], [7.373, 8.947, 17.47], [9.648, 3.068, 17.965], [4.396, 3.404, 16.47], [1.928, 2.086, 16.112], [9.595, 0.43, 14.574], [9.517, 1.715, 22.158], [0.766, 7.008, 20.201], [9.992, 3.134, 15.292], [7.454, 9.253, 12.617], [10.089, 5.66, 14.174], [1.018, 2.926, 15.197], [3.522, 2.225, 15.724], [3.765, 2.26, 14.161], [8.081, 7.392, 14.27], [7.494, 3.413, 16.329], [8.091, 2.092, 14.519], [4.541, 8.965, 17.317], [2.933, 9.643, 14.784], [0.717, 10.493, 16.912], [4.801, 1.242, 13.528], [3.632, 6.551, 15.084], [5.985, 6.131, 18.444], [1.062, 5.599, 14.96], [6.568, 9.785, 13.792], [9.34, 0.607, 18.56]]}, "run_times": ["melt and quench of 2 cells with the learned potential PET-MAD, 64 runs (161 atoms): 2,073 to 7,025 s each on 4 vCPUs (AMD EPYC, Intel Xeon).", "r²SCAN relaxation, 128 runs (161 atoms): 112 to 794 s each on 16 vCPUs (AMD EPYC, Intel Xeon).", "HSE06 single point, 4 runs (161 atoms): 350 to 705 s each on 16 vCPUs (AMD EPYC, Intel Xeon)."]}